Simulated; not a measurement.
{"formula": "SrNbO2N", "space_group": "P4_2/mcm", "property": "relaxed structure and formation energy", "method": {"name": "r²SCAN", "program": "dft", "known_error": "On oxides and halides in our tests, it missed measured formation enthalpies by 0.07 eV per atom and volumes by 1% on average. Its competing phases and elements may have used any of our builds. Put on one zero, their energies agreed within 0.13 meV per atom in nine of ten, but about one magnetic run in fifty ended in another state."}, "notes": ["A learned potential took the relaxation's first steps, and DFT finished it. No distortion of lower symmetry was looked for, except any that an order of spins or orbitals brings, so the crystal may be unstable against one.", "The hull is built from a list of measured and predicted phases of these elements, in the same method. Most of those were relaxed by a learned potential and then loosely by DFT, which in a few left the potential's cell as it was.", "In our tests the cohesive energies of 22 transition metals missed by 0.4 eV per atom on average, and a compound carries its elements' errors in proportion.", "A label such as Sr1 counts that element's sites, in the structure's order.", "The formation energy is relative to fcc Sr (ferromagnetic in r²SCAN, unlike the real metal; the moments lower that metal by about 8 meV per Sr atom), bcc Nb, O₂ molecules and N₂ molecules."], "caution": "Some of these results are doubtful; see the notes after them.", "structure": {"cell": {"a": 5.707, "c": 8.077}, "sites": [["Sr", "2b", 0, 0, 0.25], ["Sr", "2d", 0.5, 0.5, 0.25], ["Nb", "4f", 0, 0.5, 0], ["O", "4e", 0, 0.5, 0.25], ["O", "4i", 0.2211, 0.2211, 0], ["N", "4j", 0.2755, 0.2755, 0.5]], "relaxed_in": "r²SCAN", "before_relaxation": {"source": "a calculated one from the Open Quantum Materials Database", "space_group": "P4_2/mcm", "cell": {"a": 5.71, "c": 8.152}, "sites": [["Sr", "2b", 0, 0, 0.25], ["Sr", "2d", 0.5, 0.5, 0.25], ["Nb", "4f", 0, 0.5, 0], ["O", "4e", 0, 0.5, 0.25], ["O", "4i", 0.2088, 0.2088, 0], ["N", "4j", 0.2862, 0.2862, 0.5]]}}, "values": {"formation_energy_eV_per_atom": -2.483, "energy_above_hull_meV_per_atom": 71, "cohesive_energy_eV_per_atom": 6.22, "band_gap_eV": 0.57, "gap_is_direct": true, "least_direct_gap_eV": 0.57, "density_g_per_cm3": 5.72, "volume_Å3_per_atom": 13.15, "magnetic_order": "none", "dimensions_of_bonding": 3, "is_polar": false, "nearest_neighbours_Å": {"Nb–O": 2.02, "Nb–N": 2.03, "Sr–O": 2.69, "Sr–N": 2.71}, "neighbours": {"Sr1": "8 O (4 at 2.69 and 4 at 2.85 Å) and 4 N at 3.00 Å [SrO₈N₄ cuboctahedron]", "Sr2": "4 N at 2.71 Å and 8 O (4 at 2.85 and 4 at 3.02 Å) [SrN₄O₈ cuboctahedron]", "Nb": "4 O (2 at 2.02 and 2 at 2.03 Å) and 2 N at 2.03 Å [NbO₄N₂ octahedron]", "O1": "2 Nb at 2.02 Å (180° apart) and 4 Sr at 2.85 Å", "O2": "2 Nb at 2.03 Å (167° apart) and 4 Sr (2 at 2.69 and 2 at 3.02 Å)", "N": "2 Nb at 2.03 Å (168° apart) and 4 Sr (2 at 2.71 and 2 at 3.00 Å)"}, "shortest_distances_of_other_pairs_Å": {"Sr–Nb": 3.5}, "lowest_mixture_of_other_formulas": [{"formula": "Sr2NbO3N", "space_group": "Cmcm", "share_of_atoms": 0.467, "formation_energy_eV_per_atom": -2.696, "structure_is_from": "OQMD"}, {"formula": "Sr5Nb4O15", "space_group": "P-3c1", "share_of_atoms": 0.32, "formation_energy_eV_per_atom": -3.215, "structure_is_from": "the Materials Project"}, {"formula": "Nb3N5", "space_group": "Cmcm", "share_of_atoms": 0.213, "formation_energy_eV_per_atom": -1.075, "structure_is_from": "the Materials Project"}], "energy_above_that_mixture_meV_per_atom": 33}, "measured": ["Measured on SrNbO2N (alloy, I4/mcm): band gap 1.9 eV (optical absorption edge).", "Measured on SrNbO2N (perovskite, I4/mcm): band gap 1.8 eV (powder, UV-vis diffuse reflectance spectroscopy)."], "notes_on_the_results": {"notes": ["With a gap as narrow as this crystal's, r²SCAN can put the wrong valley lowest, as it does in Ge.", "Through its 8 O and 4 N, each Sr shares faces with 6 Sr and 8 Nb, and corners with 12 Sr. Through its 4 O and 2 N, Nb shares faces with 8 Sr, and corners with 6 Nb (Nb–O/N–Nb 167 to 180°).", "The crystal lies 71 meV per atom above another structure of this formula, one from OQMD in space group Ima2. That structure has a formation energy of −2.554 eV per atom and 13.5 Å³ per atom, and is listed with 10 atoms in its primitive cell. On its own mesh of k-points, that structure's gap is 1.9 eV in r²SCAN.", "No moments survive from a start with parallel spins.", "The band gap is direct, at Γ.", "At its size, the gap in r²SCAN is typically 20 to 40% too narrow, by our tests, and can be under half the real one."]}, "run_times": {"relaxation_and_ground_state": ["The learned potential PET-MAD, first guess at the structure, which DFT may not use (20 atoms): 11 s on 4 vCPUs (Intel Xeon).", "r²SCAN single point, 3 runs (20 atoms): from 21 s (36 k-points, spin-polarised) to 38 s (256 k-points) on 4 vCPUs (Intel Xeon), summing to 82 s.", "r²SCAN relaxation (20 atoms, 72 k-points, 5 steps): 11 s on 16 vCPUs (Intel Xeon).", "r²SCAN single point with band energies, 2 runs (20 atoms, 96 k-points): 9 s (bands at 34 k-points) and 13 s (bands at 78 k-points) on 16 vCPUs (Intel Xeon).", "r²SCAN single point with band energies, 4 runs (20 atoms, 96 k-points, bands at 6 k-points): 18 to 21 s each on 4 vCPUs (Intel Xeon), summing to 77 s.", "Together these used 20 vCPU-minutes."]}}